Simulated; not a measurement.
{"formula": "Be(OH)2", "space_group": "P2_12_12_1", "property": "relaxed structure and formation energy", "method": {"name": "r²SCAN", "program": "dft", "known_error": "On oxides and halides in our tests, it missed measured formation enthalpies by 0.07 eV per atom and volumes by 1% on average. Its competing phases and elements may have used any of our builds. Put on one zero, their energies agreed within 0.13 meV per atom in nine of ten, but about one magnetic run in fifty ended in another state."}, "notes": ["A learned potential took the relaxation's first steps, and DFT finished it. No distortion of lower symmetry was looked for, except any that an order of spins or orbitals brings, so the crystal may be unstable against one.", "The hull is built from a list of measured and predicted phases of these elements, in the same method. Most of those were relaxed by a learned potential and then loosely by DFT, which in a few left the potential's cell as it was.", "The formation energy leaves out zero-point energy, which matters with so much hydrogen.", "A label such as O1 counts that element's sites, in the structure's order.", "The formation energy is relative to hcp Be, O₂ molecules and H₂ molecules.", "The gap in r²SCAN is typically 20 to 30% too narrow, by our tests."], "values": {"formation_energy_eV_per_atom": -1.826, "energy_above_hull_meV_per_atom": 0, "cohesive_energy_eV_per_atom": 4.66, "band_gap_eV": 6.21, "gap_is_direct": true, "least_direct_gap_eV": 6.21, "density_g_per_cm3": 1.97, "volume_Å3_per_atom": 7.27, "magnetic_order": "none", "dimensions_of_bonding": 3, "is_polar": false, "nearest_neighbours_Å": {"O–H": 0.97, "Be–O": 1.62}, "neighbours": {"Be": "4 O (1 at 1.62, 2 at 1.63 and 1 at 1.65 Å) [BeO₄ tetrahedron, angles 107 to 113°]", "O1": "1 H at 0.97 Å and 2 Be at 1.62 and 1.65 Å (Be–O–Be 125°)", "O2": "1 H at 0.97 Å and 2 Be at 1.63 Å (Be–O–Be 125°)", "H1": "1 O at 0.97 Å, facing 1 O at 1.88 Å (O–H···O 162°)", "H2": "1 O at 0.97 Å, facing 1 O at 1.89 Å (O–H···O 152°)"}, "shortest_distances_of_other_pairs_Å": {"Be–Be": 2.9}, "lowest_mixture_of_other_formulas": [{"formula": "H2O", "space_group": "Cmc2_1", "share_of_atoms": 0.6, "formation_energy_eV_per_atom": -1.045, "structure_is_from": "the Materials Project"}, {"formula": "BeO", "space_group": "P6_3mc", "share_of_atoms": 0.4, "formation_energy_eV_per_atom": -2.978, "structure_is_from": "the Materials Project"}], "energy_above_that_mixture_meV_per_atom": -8}, "measured": ["Measured at an unlisted temperature: a = 4.533 Å, b = 4.625 Å and c = 7.038 Å (Stahl et al., Zeitschrift für anorganische und allgemeine Chemie, 1998; COD 9014803). The relaxed volume is 1.5% smaller. In the measured cell, the relaxed fractional coordinates put every atom within 0.09 Å of its measured place.", "Measured: cohesive energy 517.98 kcal/mol (single crystal, atomization enthalpy at 298.15 K).", "Measured: density 1.909 g/cm³.", "Measured: density 1.92 g/cm³ (298 K).", "Measured: density 1.92 g/cm³ (behoite (β), natural mineral).", "Measured: formation enthalpy -902.5 kJ/mol (298 K).", "Measured: volume 7.36 Å³/atom (5 K, diffraction).", "Measured: volume 7.38 Å³/atom (diffraction)."], "structure": {"cell": {"a": 4.506, "b": 4.632, "c": 6.964}, "sites": [["Be", "4a", 0.0373, 0.1992, 0.1265], ["O", "4a", 0.1573, 0.9059, 0.2274], ["O", "4a", 0.1811, 0.6099, 0.5513], ["H", "4a", 0.1443, 0.0781, 0.7822], ["H", "4a", 0.2277, 0.4067, 0.5701]], "relaxed_in": "r²SCAN", "before_relaxation": {"source": "a measured one from the Crystallography Open Database", "space_group": "P2_12_12_1", "cell": {"a": 4.533, "b": 4.625, "c": 7.038}, "sites": [["Be", "4a", 0.0304, 0.2073, 0.1259], ["O", "4a", 0.1571, 0.9218, 0.2316], ["O", "4a", 0.1915, 0.6059, 0.5426], ["H", "4a", 0.1469, 0.0628, 0.779], ["H", "4a", 0.2314, 0.4042, 0.5577]]}}, "notes_on_the_results": {"notes": ["Through its 4 O, Be shares corners with 4 Be (Be–O–Be 125°).", "Another structure of this formula, one from the Materials Project in space group P4_12_12, lies 15 meV per atom above the crystal.", "The relaxed crystal is itself among the listed phases, one from the Materials Project, and the Materials Project or the COD lists a sample in its space group.", "No moments survive from a start with parallel spins.", "The band gap is direct, at Γ."]}, "run_times": {"relaxation_and_ground_state": ["r²SCAN single point, 2 runs (20 atoms): 9 s (240 k-points) and 12 s (72 k-points, spin-polarised) on 4 vCPUs (AMD EPYC).", "r²SCAN relaxation (20 atoms, 72 k-points, 5 steps): 11 s on 4 vCPUs (AMD EPYC).", "r²SCAN single point with band energies (20 atoms, 72 k-points, bands at 107 k-points): 4 s on 16 vCPUs (AMD EPYC).", "r²SCAN single point with band energies (20 atoms, 72 k-points, bands at 4 k-points): 9 s on 4 vCPUs (AMD EPYC).", "Together these used 3.8 vCPU-minutes."]}}